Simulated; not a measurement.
{"formula": "YVO4", "space_group": "I4_1/amd", "property": "the optical frequencies, with the atoms that move in each", "method": {"name": "lattice dynamics at Γ, starting from the crystal as relaxed in HSEsol", "program": "our DFT code", "run_in": "HSEsol", "as_run": ["Our DFT code calculated the vibrations at Γ by perturbation theory in HSEsol, for the relaxed crystal. The force constants come from a coarser k-mesh than usual, and are corrected by the change that r²SCAN shows between the two."], "in_general": "The harmonic frequencies at the zone centre of the primitive cell are calculated in the ground state's own method and magnetic order, for a metal or an insulator. They leave out the longitudinal shift, anharmonicity and the rest of the zone, so they can't show that a crystal is stable. Against 15 or more crystals' measurements, r²SCAN's and HSE06's highest frequency was typically 2 or 3% off, more if soft. Our DFT code gives the force constants, or VASP the forces on displaced atoms, from which our own scripts take them. The scripts impose the crystal's symmetry and the acoustic sum rule, and find the modes."}, "notes": ["Our DFT code calculated the vibrations at Γ by perturbation theory in HSEsol, for the relaxed crystal. The force constants come from a coarser k-mesh than usual, and are corrected by the change that r²SCAN shows between the two."], "values": {"lowest_optical_vibration_at_Γ_in_cm⁻¹": 97, "highest_vibration_at_Γ_without_the_longitudinal_shift_in_cm⁻¹": 954}, "structure": {"origin_choice": 2, "cell": {"a": 7.066, "c": 6.214}, "sites": [["Y", "4a", 0, 0.75, 0.125], ["V", "4b", 0, 0.25, 0.375], ["O", "16h", 0, 0.0665, 0.2014]], "relaxed_in": "HSEsol", "starting_structure": "a measured one from the Crystallography Open Database"}, "notes_on_the_results": {"notes": ["Optical vibrations at Γ in cm⁻¹, each with the element that has the largest share of its kinetic energy: 97 (100% O), 140 (×2, 44% Y), 163 (84% Y), 170 (×2, 71% O), 183 (100% O), 201 (×2, 40% O), 241 (52% Y), 262 (×2, 47% O), 269 (×2, 81% O), 272 (49% O), 274 (100% O), 319 (×2, 80% O), 359 (100% O), 393 (100% O), 400 (×2, 87% O), 465 (65% O), 468 (100% O), 502 (79% O), 818 (×2, 67% O), 846 (61% O), 853 (67% O), 876 (×2, 70% O), 937 (100% O), 954 (100% O). In a polar crystal these are the transverse frequencies.", "Each element's frequency in cm⁻¹, if one of its atoms moved in every primitive cell, all in step, with the other atoms held, as a root mean square over sites and directions: Y 190, V 534 and O 517. The root mean square of all the frequencies at Γ, with the three acoustic ones as zero, is 481 cm⁻¹."]}, "run_times": {"this_calculation": ["Our DFT code, HSEsol DFPT Γ-point phonons with their ground state (12 atoms, 45 k-points): 5.2 min on 16 vCPUs (AMD EPYC).", "Our DFT code, r²SCAN DFPT Γ-point phonons with their ground state, 2 runs (12 atoms): 55 s (4×4×4 k-mesh) and 59 s (45 k-points) on 16 vCPUs.", "Together these used 1.9 vCPU-hours."]}}